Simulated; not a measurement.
{"formula": "K2LiNpSe4", "space_group": "P2/m", "property": "refractive index and optical absorption", "method": {"name": "r²SCAN+rVV10 by independent particles, moved to HSE06's gap, without excitons, local fields, phonons or spin–orbit coupling", "program": "dft", "known_error": "We have no test on magnets, and in our tests on 54 other crystals with direct gaps over 1.2 eV, it missed the refractive index measured below the gap by 3% on average."}, "notes": ["In a magnet one shift for all transitions is crude, and those within an ion's own shell, which colour many such crystals, are missing. With Np, spin–orbit coupling could lower the edge by anything from almost nothing to about 1.2 eV, and no value from this spectrum is corrected for that. If p, d or f levels of Np form a band edge, spin–orbit coupling mixes them, which can brighten a weak or forbidden transition, though not one that parity forbids, and can shrink the spread between polarisations. r²SCAN+rVV10 misplaces the f levels of Np, so the transitions from or to them are unreliable.", "Spin–orbit coupling, which is left out, splits a partly filled f shell, and may change the gap and this spectrum markedly.", "The onsets share the error of HSE06's gap. We have no test on such magnets, and in our tests on four magnetic dioxides of actinides HSE06 missed the measured gap by 0.3 eV on average.", "The remaining notes are on the crystal's structure and ground state.", "A partly filled 5f shell has several states in r²SCAN, and a calculation can end in one that is up to 0.1 eV per atom above the lowest, with another gap and another ranking of the magnetic orders.", "The ground state's moments on neptunium are the spins alone, without the orbital moments that spin–orbit coupling brings. The real moments on neptunium, and their order, may be quite different, or they may vanish.", "r²SCAN puts the filled 5f levels of neptunium too high and the empty ones too low, so the real gap may be much wider than r²SCAN's.", "r²SCAN+rVV10 can choose the wrong magnetic order, or give one to a crystal that really has none."], "caution": "The crystal's structure or ground state is in some doubt; see the notes after the results.", "structure": {"cell": {"a": 6.942, "b": 4.223, "c": 7.845, "beta": 107.53}, "sites": [["K", "1a", 0, 0, 0], ["K", "1e", 0.5, 0.5, 0], ["Li", "1f", 0, 0.5, 0.5], ["Np", "1g", 0.5, 0, 0.5], ["Se", "2m", 0.2509, 0, 0.6986], ["Se", "2n", 0.2684, 0.5, 0.2969]], "relaxed_in": "r²SCAN+rVV10", "starting_structure": "a calculated one from the Alexandria database"}, "values": {"refractive_index_at_long_wavelengths": 2.67, "electronic_permittivity": 7.15, "refractive_index_at_589_nm": 2.53, "refractive_index_at_589_nm_by_polarisation": {"at 42° from c": 2.29, "along b": 2.46, "at 25° from a": 2.83}, "birefringence_at_long_wavelengths": 0.565, "birefringence_at_589_nm": 0.539, "abbe_number": null, "onset_of_direct_absorption_at_1_per_μm_eV": 1.14, "onset_above_band_gap_eV": 0.15, "onset_of_direct_absorption_at_10_per_μm_eV": 1.4, "direct_absorption_at_589_nm_per_μm": 9.4, "efficiency_of_an_ideal_solar_cell_0.5_μm_thick_by_direct_absorption_percent": 27.6}, "ground_state": {"method": "r²SCAN+rVV10", "program": "dft", "energy_above_hull_meV_per_atom": 89, "magnetic_order": "antiferromagnetic"}, "notes_on_the_results": {"notes": ["Every transition is moved up by 0.30 eV, which makes the least direct gap 1.03 eV, as in HSE06. The band gap in HSE06 is 0.98 eV, and without phonons nothing is absorbed between the two.", "The transition across r²SCAN+rVV10's least direct gap is forbidden or nearly so: its Kane energy 2|p|²/m is under 0.01 eV. The first transition at that point whose mean Kane energy is 1 eV or more lies 1.66 eV higher.", "Some polarisation reaches 1 per μm at 1.09 eV, and at 1.41 eV all of them do, a spread of 0.31 eV. The first polarisation lies at 27° from c and the last at 45° from a, 89° apart.", "Up to 8 eV, the mean ε₂, smoothed by 0.1 eV, has 6 peaks, of which the lowest in energy and the most prominent are 5.2 at 1.5 eV, 5.2 at 3.3 eV, 3.7 at 4.3 eV and 5.0 at 6.6 eV.", "Light of 589 nm lies above the direct gap, so the index there is the real part of a complex one, which we haven't tested and which can change fast with the wavelength. The mean index doesn't rise from 656 nm to 486, where it is 2.57 and 2.51, so it has no Abbe number.", "Sunlight (AM1.5G) offers 49.1 mA/cm² above the band gap of 0.98 eV, of which a film 500 nm thick on a mirror, with no reflection at its front, absorbs 43.2. With only the radiative loss of a perfect absorber with that gap, a film's efficiency would be 27.6%.", "The remaining notes are on the crystal's structure and ground state.", "The ground state's band edges weren't searched for again with spin–orbit coupling, so its gap with that may be too wide."]}, "run_times": {"this_property": ["HSE06 single point with band energies, 2 runs (32 atoms, 6 k-points, bands at 8 k-points, spin-polarised): 26 to 33 min each on 32 vCPUs (Intel Xeon).", "PBEsol+U single point, 2 runs (32 atoms, 4 k-points, spin-polarised): 58 s to 2.6 min each on 4 vCPUs (Intel Xeon).", "PBEsol+U search for the lowest filling of the orbitals (32 atoms, 4 k-points, spin-polarised, light settings): 2.9 min on 4 vCPUs (Intel Xeon).", "r²SCAN+rVV10 single point with independent-particle optics, 2 runs (32 atoms, 60 k-points, spin-polarised): 3.3 min (1 k-point for the optics, 97 empty bands) and 2.4 h (204 empty bands, k·p interpolation between the k-points) on 16 vCPUs (Intel Xeon).", "Together these used 71 vCPU-hours."]}}